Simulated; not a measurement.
{"formula": "Rh4InGa3", "space_group": "I4/mmm", "property": "orbital make-up of the electronic states", "method": {"name": "r²SCAN, with Löwdin's projections of the states", "program": "our DFT code", "known_error": "In our tests on 61 crystals, our DFT code and VASP agreed within 0.05 eV on a centre and 1 point on a share nine times in ten, but another choice of orbitals often changes a share by 10 to 60% of itself, and typically moves a centre by 0.1 eV, or by 0.3 for an early metal's d and 0.7 for a metal's p."}, "notes": ["Our DFT code projects the states on free atoms' orbitals, made orthogonal by Löwdin's method, and our own script averages over energy, so counts and shares are approximate.", "A shell's centre is the mean energy of the middle 80% of its filled states, over all its element's atoms, and its marks are the means around their 10% and 90% points. Its count includes its share of the bonds, so a formally empty shell has one too.", "Energies are from the Fermi level, and states are counted down to −12 eV, or −17 for In 5s, In 5p, Ga 4s and Ga 4p. A shell may have gaps between its marks, so its centre is a mean and needn't be a level. Weight in a distant band can pull a mark far out, and the centre too.", "Densities of states are of both spins, and are converged to about 5%, except beside narrow peaks and in dips. Those at the Fermi level are averaged over about 0.1 eV, so beside a steep edge they take in its tail.", "The rest of the states lies in shells that aren't named, such as most elements' outer s, or in no orbital, as between the atoms. Most metals' empty p shells aren't projected on, so their neighbours' counts and shares take in part of that weight.", "These states are calculated without spin–orbit coupling, which would split In 5p."], "structure": {"cell": {"a": 4.231, "c": 12.787}, "sites": [["Rh", "8g", 0, 0.5, 0.1322], ["In", "2a", 0, 0, 0], ["Ga", "2b", 0, 0, 0.5], ["Ga", "4e", 0, 0, 0.2506]], "relaxed_in": "r²SCAN", "starting_structure": "a calculated one from the Alexandria database"}, "values": {"filled_shells": {"Rh 4d": {"electrons_per_atom": 8.4, "centre_eV": -2.88, "lower_mark_eV": -5.3, "upper_mark_eV": -1.3}, "In 5s": {"electrons_per_atom": 0.9, "centre_eV": -7.43, "lower_mark_eV": -9.8, "upper_mark_eV": -4.6}, "In 5p": {"electrons_per_atom": 2.0, "centre_eV": -4.69, "lower_mark_eV": -8.8, "upper_mark_eV": -1.6}, "Ga 4s": {"electrons_per_atom": 1.0, "centre_eV": -7.97, "lower_mark_eV": -10.1, "upper_mark_eV": -5.0}, "Ga 4p": {"electrons_per_atom": 2.0, "centre_eV": -4.58, "lower_mark_eV": -8.4, "upper_mark_eV": -1.6}}, "states_at_the_fermi_level_per_eV_per_atom": 0.34, "mean_states_per_eV_per_atom_in_ranges_from_the_fermi_level": {"−1.5 to 0 eV": 0.43, "−0.3 to 0 eV": 0.35, "0 to 0.3 eV": 0.33, "0 to 1.5 eV": 0.41}, "shares_at_the_fermi_level_percent": {"Rh 4d": 64, "Ga 4p": 17, "In 5p": 6, "Ga 4s": 5, "In 5s": 1, "the rest": 6}, "states_at_the_fermi_level_per_eV_per_atom_of_its_element": {"Rh 4d": 0.44, "In 5s": 0.029, "In 5p": 0.17, "Ga 4s": 0.047, "Ga 4p": 0.15}}, "ground_state": {"method": "r²SCAN", "program": "our DFT code", "energy_above_hull_meV_per_atom": 45, "magnetic_order": "none"}, "notes_on_the_results": {"notes": ["Within 1.5 eV of the Fermi level the density of states, per eV and atom and averaged over about 0.1 eV, is highest (1.30) at the lower end of that range. Within 1.5 eV of the Fermi level it is lowest (0.24) at −0.50 eV."]}, "run_times": {"this_property": ["Our DFT code, r²SCAN single point with density of states (8 atoms, 9×9×9 k-mesh, 16×16×16 k-mesh for the density of states): 24 s on 16 vCPUs (AMD EPYC)."]}}